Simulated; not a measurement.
{"material": "Ba on GaSb(110)", "family": "semiconductors under one contact", "design": {"semiconductor": "GaSb", "face": "(110)", "contact": "Ba"}, "name": "Ba on GaSb(110)", "semiconductor": "GaSb", "semiconductor_face": "(110)", "contact": "Ba", "contact_structure": "bcc", "contact_space_group": "Im-3m", "spin": "none, so any magnetic order is left out", "terminating_element": null, "segregated_element": null, "method": "Periodic cells of alternating semiconductor and contact, each with two interfaces and its own orientation of the contact, which takes the strain. The learned potential PET-MAD chose each cell's endings and arrangement. Our DFT code then relaxed all but the semiconductor's middle in r²SCAN (PAW, 480 eV). A barrier joins r²SCAN's Fermi level to the bulk's HSE06 band edges through the electrostatic potential in that middle, with spin–orbit coupling in the valence edge. It and the interface energy are means of the cell's two interfaces. The interface energy is against the bulk semiconductor and the strained contact, whose strain energy is the learned potential's, at the chemical potentials given, which are in the middle of any range that is left free, and against the pure element for any added atoms. That with no reservoir has each cell at the potentials that favour it least, of those that the two crystals allow. A relaxation has settled once its forces are under 0.12 eV/Å and the next step promises under 0.03 eV, or once they are under 0.35 eV/Å and two steps have gained under 0.03 eV.", "check_against_measurements": {"summary": "The calculated electron barriers were compared with 84 published values, for cleanly laid metals and a few silicides on 16 semiconductors, and their difference between two semiconductors under one contact was 0.42 eV off (root mean square), or 0.38 eV without two partly finished cases. Diamond, SiC, GaN and ZnO were then set aside, as their barriers had been 0.6 to 1.2 eV off in separate checks of changing the contact, and on the other eleven it was 0.30 eV off, against 0.58 eV for predicting none, with barriers that were 0.16 eV too low on average, and nearly 0.4 eV on ZnS, ZnTe and CdTe. The difference between two contacts on one III–V crystal was worse than predicting none, and so was that between two nitrides or other such compounds on Si or Ge. On Ge, counting a later comparison, six of the seven contacts that were calculated under 0.35 eV measure 0.49 to 0.60. The ordered alloys, InAs, GaSb, AlSb, AlP, BP, BAs, BeTe, CdSe, the polar faces of CdS, compound contacts on any of these but Si and Ge, hole barriers, interface energies and the effect of changing the face are unchecked.", "properties": {"electron barrier": {"bar": "missed, with an error in a change of 0.42 eV, against a bar of 0.40 and 1.50 for predicting no change, once two partly finished cases are counted", "least_change_taken_as_resolved": "0.45 eV"}}, "failed": {"a barrier's change between two contacts on one III–V crystal": "an error in a change of 0.22 eV, against a bar of 0.40 and 0.17 for predicting no change", "a barrier's change between two nitrides or other such compounds on Si or Ge": "an error in a change of 0.36 eV, against a bar of 0.40 and 0.26 for predicting no change"}}, "notes": ["every interface is clean and at 0 K; the search lets the outer 3 to 4 Å of each crystal mix, which for a reactive metal can take up most or all of the contact, as that may be only 11 Å thick", "the search is short and can miss the lowest arrangement, and the barriers have no image lowering or band bending", "the k-mesh is shifted to leave out the zone's centre, so states at a band's very edge aren't sampled; a negative barrier means that the Fermi level lies in the band, and its size is rough", "VASP supplied the band edges' small steps from the k-mesh to the true extrema, and the spin–orbit shift"], "caution": "Some of these results are doubtful; see the notes after them.", "electron_barrier_eV": 0.36, "hole_barrier_eV": 0.18, "hse06_band_gap_eV": 0.54, "interface_energy_J_per_m2": -2.33, "interface_energy_with_no_reservoir_J_per_m2": -2.21, "values_are": "means over the cells", "cells_without_a_result": 0, "barrier_standard_error_eV": 0.26, "barrier_standard_error_is": "from these cells' scatter", "chemical_potentials_against_the_elements_eV": {"Ga": -0.23, "Sb": -0.23, "Ba": 0.0}, "cells": [{"contact_face": "(110)", "contact_strains_percent": [4.8, 4.8], "area_angstrom2": 79.8, "formula": "Ba22Ga33Sb38", "electron_barrier_eV": 0.1, "hole_barrier_eV": 0.44, "interface_energy_J_per_m2": -2.44, "k_mesh": [4, 4, 1], "largest_force_eV_per_angstrom": 0.069, "relaxation_settled": true, "thickest_mixed_layer_angstrom": 5.1, "contact_atoms": 22, "contact_atoms_over_3.6_angstrom_from_the_semiconductors": 4, "structure_from_the_learned_potential": {"lattice_angstrom": [[4.336, 6.132, 0.0], [-8.672, 6.132, 0.0], [-3.299, 0.203, 39.557]], "species": ["Sb", "Sb", "Sb", "Sb", "Ba", "Ba", "Ba", "Ba", "Ga", "Ba", "Ga", "Sb", "Sb", "Sb", "Ga", "Ga", "Ga", "Sb", "Ga", "Sb", "Sb", "Ga", "Sb", "Sb", "Sb", "Ga", "Ga", "Ga", "Sb", "Sb", "Sb", "Ga", "Ga", "Ga", "Sb", "Sb", "Sb", "Ga", "Ga", "Ga", "Sb", "Sb", "Sb", "Ga", "Ga", "Ga", "Sb", "Sb", "Sb", "Ga", "Ga", "Ga", "Sb", "Sb", "Sb", "Ga", "Ga", "Ga", "Ga", "Sb", "Ga", "Sb", "Ga", "Sb", "Ga", "Sb", "Sb", "Ga", "Ga", "Sb", "Ga", "Ba", "Ga", "Ba", "Ba", "Ba", "Ba", "Sb", "Sb", "Sb", "Sb", "Ba", "Ba", "Ba", "Ba", "Ba", "Ba", "Ba", "Ba", "Ba", "Ba", "Ba", "Ba"], "cartesian_positions_angstrom": [[0.31, 5.543, -15.576], [-4.328, 4.139, -15.413], [-4.244, 8.302, -13.879], [-0.228, 0.996, -13.801], [1.731, 3.885, -12.794], [-2.28, 10.864, -12.715], [-2.312, 5.541, -12.96], [0.896, 7.776, -12.596], [0.011, 1.236, -11.066], [-4.649, 7.582, -10.513], [-1.864, 8.893, -10.116], [-4.049, 4.321, -10.028], [-4.35, 10.945, -9.941], [-0.126, 5.117, -9.967], [-1.68, 2.876, -9.921], [1.554, 3.096, -9.67], [-4.253, 5.984, -7.663], [-2.183, 7.74, -7.65], [-4.386, 12.202, -7.592], [-2.104, 1.596, -7.594], [-6.554, 7.623, -7.547], [0.01, 6.248, -7.553], [-4.336, 4.599, -5.42], [-4.336, 10.731, -5.42], [0.0, 4.599, -5.42], [-2.168, 9.198, -5.42], [-6.504, 9.198, -5.42], [-2.168, 3.066, -5.42], [-2.168, 7.665, -3.252], [-6.504, 7.665, -3.252], [-2.168, 1.533, -3.252], [-4.336, 6.132, -3.252], [-4.336, 12.264, -3.252], [0.0, 6.132, -3.252], [-4.336, 4.599, -1.084], [-4.336, 10.731, -1.084], [0.0, 4.599, -1.084], [-2.168, 9.198, -1.084], [-6.504, 9.198, -1.084], [-2.168, 3.066, -1.084], [-2.168, 7.665, 1.084], [-6.504, 7.665, 1.084], [-2.168, 1.533, 1.084], [-4.336, 6.132, 1.084], [4.336, 6.132, 1.084], [0.0, 6.132, 1.084], [-4.336, 4.599, 3.252], [-4.336, 10.731, 3.252], [0.0, 4.599, 3.252], [-2.168, 9.198, 3.252], [-6.504, 9.198, 3.252], [-2.168, 3.066, 3.252], [-2.168, 7.665, 5.42], [-6.504, 7.665, 5.42], [-2.168, 1.533, 5.42], [-4.336, 6.132, 5.42], [4.336, 6.132, 5.42], [0.0, 6.132, 5.42], [2.126, 3.147, 7.46], [-4.298, 10.72, 7.536], [-2.137, 3.061, 7.571], [-4.253, 4.665, 7.606], [-2.067, 9.192, 7.642], [-0.029, 4.673, 7.771], [0.104, 0.213, 9.538], [-6.41, 7.727, 9.598], [1.997, 7.821, 9.874], [-5.151, 5.518, 10.059], [-2.744, 5.808, 10.143], [-1.83, 8.306, 10.188], [-1.038, 4.039, 10.505], [2.125, 4.587, 10.651], [-2.91, 10.728, 11.079], [-3.841, 3.861, 12.688], [-0.224, 1.364, 12.666], [-4.409, 7.993, 12.599], [-0.3, 6.302, 12.914], [-2.568, 11.003, 13.829], [1.713, 3.65, 14.038], [-2.909, 6.311, 15.205], [1.625, 7.804, 15.481], [-5.9, 7.205, 16.223], [3.6, 5.222, 16.196], [-0.661, 4.263, 16.423], [-1.311, 9.07, 16.447], [1.381, 3.023, 19.797], [1.64, 7.432, 19.103], [-2.932, 5.979, 20.172], [-3.265, 10.87, 20.501], [0.146, 4.887, 23.364], [-0.476, 9.04, 23.09], [-5.34, 7.911, 23.164], [3.486, 7.033, 23.407]]}, "structure_relaxed_in_r2scan": {"lattice_angstrom": [[4.336, 6.132, 0.0], [-8.672, 6.132, 0.0], [-3.319, 0.224, 39.556]], "species": ["Sb", "Sb", "Sb", "Sb", "Ba", "Ba", "Ba", "Ba", "Ga", "Ba", "Ga", "Sb", "Sb", "Sb", "Ga", "Ga", "Ga", "Sb", "Ga", "Sb", "Sb", "Ga", "Sb", "Sb", "Sb", "Ga", "Ga", "Ga", "Sb", "Sb", "Sb", "Ga", "Ga", "Ga", "Sb", "Sb", "Sb", "Ga", "Ga", "Ga", "Sb", "Sb", "Sb", "Ga", "Ga", "Ga", "Sb", "Sb", "Sb", "Ga", "Ga", "Ga", "Sb", "Sb", "Sb", "Ga", "Ga", "Ga", "Ga", "Sb", "Ga", "Sb", "Ga", "Sb", "Ga", "Sb", "Sb", "Ga", "Ga", "Sb", "Ga", "Ba", "Ga", "Ba", "Ba", "Ba", "Ba", "Sb", "Sb", "Sb", "Sb", "Ba", "Ba", "Ba", "Ba", "Ba", "Ba", "Ba", "Ba", "Ba", "Ba", "Ba", "Ba"], "cartesian_positions_angstrom": [[0.316, 5.498, -15.627], [-4.335, 4.105, -15.41], [-4.195, 8.244, -13.88], [-0.284, 0.987, -13.748], [1.828, 3.923, -12.778], [-2.275, 10.857, -12.72], [-2.289, 5.476, -12.974], [0.824, 7.812, -12.545], [0.041, 1.221, -11.045], [-4.631, 7.612, -10.525], [-1.866, 8.948, -10.058], [-4.086, 4.379, -9.969], [-4.272, 10.932, -9.929], [-0.118, 5.086, -9.962], [-1.704, 2.874, -9.943], [1.527, 3.033, -9.695], [-4.274, 6.008, -7.652], [-2.185, 7.744, -7.634], [-4.376, 12.192, -7.596], [-2.098, 1.59, -7.598], [-6.566, 7.622, -7.538], [0.005, 6.245, -7.566], [-4.336, 4.599, -5.42], [-4.336, 10.731, -5.42], [0.0, 4.599, -5.42], [-2.168, 9.198, -5.42], [-6.504, 9.198, -5.42], [-2.168, 3.066, -5.42], [-2.168, 7.665, -3.252], [-6.504, 7.665, -3.252], [-2.168, 1.533, -3.252], [-4.336, 6.132, -3.252], [-4.336, 12.264, -3.252], [0.0, 6.132, -3.252], [-4.336, 4.599, -1.084], [-4.336, 10.731, -1.084], [0.0, 4.599, -1.084], [-2.168, 9.198, -1.084], [-6.504, 9.198, -1.084], [-2.168, 3.066, -1.084], [-2.168, 7.665, 1.084], [-6.504, 7.665, 1.084], [-2.168, 1.533, 1.084], [-4.336, 6.132, 1.084], [4.336, 6.132, 1.084], [0.0, 6.132, 1.084], [-4.336, 4.599, 3.252], [-4.336, 10.731, 3.252], [0.0, 4.599, 3.252], [-2.168, 9.198, 3.252], [-6.504, 9.198, 3.252], [-2.168, 3.066, 3.252], [-2.168, 7.665, 5.42], [-6.504, 7.665, 5.42], [-2.168, 1.533, 5.42], [-4.336, 6.132, 5.42], [4.336, 6.132, 5.42], [0.0, 6.132, 5.42], [2.125, 3.142, 7.455], [-4.303, 10.726, 7.532], [-2.164, 3.073, 7.554], [-4.293, 4.658, 7.6], [-2.088, 9.19, 7.64], [-0.041, 4.652, 7.75], [0.121, 0.219, 9.519], [-6.401, 7.743, 9.593], [2.028, 7.83, 9.866], [-5.147, 5.539, 10.061], [-2.754, 5.851, 10.174], [-1.831, 8.327, 10.188], [-1.047, 4.064, 10.487], [2.138, 4.604, 10.644], [-2.896, 10.735, 11.091], [-3.797, 3.88, 12.704], [-0.199, 1.346, 12.638], [-4.398, 8.015, 12.607], [-0.277, 6.314, 12.954], [-2.522, 11.009, 13.825], [1.696, 3.662, 14.034], [-2.876, 6.315, 15.208], [1.617, 7.828, 15.477], [-5.871, 7.261, 16.244], [3.626, 5.261, 16.151], [-0.639, 4.248, 16.477], [-1.324, 9.097, 16.484], [1.384, 2.996, 19.775], [1.678, 7.388, 19.082], [-2.91, 5.955, 20.233], [-3.346, 10.915, 20.53], [0.18, 4.823, 23.306], [-0.507, 8.992, 23.09], [-5.372, 7.92, 23.116], [3.423, 7.047, 23.442]]}}, {"contact_face": "(110)", "contact_strains_percent": [-1.2, -1.2], "area_angstrom2": 106.4, "formula": "Ba31Ga45Sb51", "electron_barrier_eV": 0.61, "hole_barrier_eV": -0.08, "interface_energy_J_per_m2": -2.21, "k_mesh": [4, 2, 1], "largest_force_eV_per_angstrom": 0.085, "relaxation_settled": true, "thickest_mixed_layer_angstrom": 5.3, "contact_atoms": 31, "contact_atoms_over_3.6_angstrom_from_the_semiconductors": 6, "structure_from_the_learned_potential": {"lattice_angstrom": [[8.672, 0.0, 0.0], [0.0, 12.264, 0.0], [-1.169, 5.081, 41.907]], "species": ["Sb", "Sb", "Sb", "Sb", "Ga", "Sb", "Ga", "Ba", "Ba", "Ba", "Ba", "Ba", "Ba", "Sb", "Ga", "Ga", "Ga", "Ga", "Sb", "Sb", "Sb", "Sb", "Ga", "Ga", "Ga", "Sb", "Ga", "Sb", "Ga", "Sb", "Sb", "Ga", "Sb", "Sb", "Sb", "Sb", "Ga", "Ga", "Ga", "Ga", "Sb", "Sb", "Sb", "Sb", "Ga", "Ga", "Ga", "Ga", "Sb", "Sb", "Sb", "Sb", "Ga", "Ga", "Ga", "Ga", "Sb", "Sb", "Sb", "Sb", "Ga", "Ga", "Ga", "Ga", "Sb", "Sb", "Sb", "Sb", "Ga", "Ga", "Ga", "Ga", "Sb", "Sb", "Sb", "Sb", "Ga", "Ga", "Ga", "Ga", "Ga", "Ga", "Ga", "Sb", "Sb", "Ga", "Sb", "Sb", "Sb", "Sb", "Ga", "Sb", "Sb", "Ga", "Ga", "Ga", "Ba", "Ba", "Ba", "Ba", "Ba", "Ba", "Ba", "Sb", "Sb", "Sb", "Ga", "Sb", "Sb", "Ba", "Ba", "Ba", "Ba", "Ba", "Ba", "Ba", "Ba", "Ba", "Ba", "Ba", "Ba", "Ba", "Ba", "Ba", "Ba", "Ba", "Ba"], "cartesian_positions_angstrom": [[2.4, 10.838, -16.255], [7.584, 2.23, -15.883], [0.62, 6.546, -14.46], [4.844, 5.69, -15.218], [4.888, 2.94, -15.412], [6.178, 9.854, -15.349], [6.762, 7.501, -13.982], [-0.017, 11.691, -13.96], [3.579, 8.503, -13.466], [4.374, 12.481, -13.267], [7.14, 4.069, -12.9], [2.7, 4.556, -12.599], [0.001, 7.805, -10.985], [1.457, 1.5, -11.752], [7.295, 1.07, -11.425], [1.881, 10.882, -11.314], [5.863, 9.122, -10.152], [3.164, 8.657, -10.119], [4.57, 4.564, -9.867], [8.057, 11.09, -10.049], [0.131, 4.603, -9.762], [4.197, 11.259, -9.898], [6.691, 2.876, -9.718], [2.294, 3.013, -9.622], [4.409, 6.084, -7.636], [6.491, 7.761, -7.708], [0.027, 6.179, -7.608], [2.256, 7.71, -7.669], [8.563, 12.197, -7.634], [2.07, 1.486, -7.516], [6.471, 1.524, -7.487], [4.27, 0.068, -7.504], [0.0, 10.731, -5.42], [0.0, 4.599, -5.42], [4.336, 10.731, -5.42], [4.336, 4.599, -5.42], [2.168, 3.066, -5.42], [2.168, 9.198, -5.42], [6.504, 3.066, -5.42], [6.504, 9.198, -5.42], [2.168, 1.533, -3.252], [2.168, 7.665, -3.252], [6.504, 1.533, -3.252], [6.504, 7.665, -3.252], [4.336, 6.132, -3.252], [4.336, 0.0, -3.252], [0.0, 6.132, -3.252], [0.0, 0.0, -3.252], [4.336, 4.599, -1.084], [4.336, 10.731, -1.084], [0.0, 4.599, -1.084], [0.0, 10.731, -1.084], [6.504, 9.198, -1.084], [6.504, 3.066, -1.084], [2.168, 9.198, -1.084], [2.168, 3.066, -1.084], [6.504, 7.665, 1.084], [6.504, 1.533, 1.084], [2.168, 7.665, 1.084], [2.168, 1.533, 1.084], [0.0, 0.0, 1.084], [0.0, 6.132, 1.084], [4.336, 0.0, 1.084], [4.336, 6.132, 1.084], [0.0, 10.731, 3.252], [0.0, 4.599, 3.252], [4.336, 10.731, 3.252], [4.336, 4.599, 3.252], [2.168, 3.066, 3.252], [2.168, 9.198, 3.252], [6.504, 3.066, 3.252], [6.504, 9.198, 3.252], [2.168, 1.533, 5.42], [2.168, 7.665, 5.42], [6.504, 1.533, 5.42], [6.504, 7.665, 5.42], [4.336, 6.132, 5.42], [4.336, 0.0, 5.42], [0.0, 6.132, 5.42], [0.0, 0.0, 5.42], [2.227, 3.114, 7.523], [6.518, 9.216, 7.57], [6.483, 3.087, 7.571], [4.353, 4.673, 7.597], [4.36, 10.728, 7.639], [2.15, 9.181, 7.645], [8.679, 10.868, 7.648], [8.658, 4.614, 7.64], [2.577, 1.449, 9.542], [6.251, 7.701, 9.82], [0.133, 0.47, 9.914], [6.472, 1.784, 9.858], [2.078, 7.526, 9.838], [8.334, 6.001, 9.951], [4.24, 5.925, 9.989], [4.648, 11.925, 10.042], [8.61, 9.772, 10.748], [1.819, 4.12, 11.316], [5.995, 4.43, 12.346], [4.253, 8.8, 12.448], [2.55, 0.396, 12.727], [6.843, 0.315, 12.898], [-0.015, 6.996, 13.162], [8.579, 3.003, 14.204], [0.646, 10.205, 14.1], [3.871, 2.964, 14.487], [1.983, 4.841, 14.781], [5.799, 6.845, 15.029], [4.622, 11.258, 15.451], [8.22, 5.182, 16.993], [4.043, 4.957, 17.27], [2.861, 8.478, 16.172], [1.767, 0.864, 16.293], [7.214, 9.502, 16.624], [6.239, 1.686, 16.54], [1.624, 7.638, 20.478], [5.869, 7.304, 20.353], [4.17, 11.37, 19.413], [1.661, 3.189, 20.728], [8.486, 11.491, 20.712], [5.972, 2.888, 20.771], [0.773, 9.189, 25.38], [5.454, 9.794, 23.967], [3.018, 1.017, 24.323], [3.941, 5.334, 24.467], [-1.125, 1.387, 24.797], [8.051, 5.546, 23.677]]}, "structure_relaxed_in_r2scan": {"lattice_angstrom": [[8.672, 0.0, 0.0], [0.0, 12.264, 0.0], [-1.103, 5.17, 42.056]], "species": ["Sb", "Sb", "Sb", "Sb", "Ga", "Sb", "Ga", "Ba", "Ba", "Ba", "Ba", "Ba", "Ba", "Sb", "Ga", "Ga", "Ga", "Ga", "Sb", "Sb", "Sb", "Sb", "Ga", "Ga", "Ga", "Sb", "Ga", "Sb", "Ga", "Sb", "Sb", "Ga", "Sb", "Sb", "Sb", "Sb", "Ga", "Ga", "Ga", "Ga", "Sb", "Sb", "Sb", "Sb", "Ga", "Ga", "Ga", "Ga", "Sb", "Sb", "Sb", "Sb", "Ga", "Ga", "Ga", "Ga", "Sb", "Sb", "Sb", "Sb", "Ga", "Ga", "Ga", "Ga", "Sb", "Sb", "Sb", "Sb", "Ga", "Ga", "Ga", "Ga", "Sb", "Sb", "Sb", "Sb", "Ga", "Ga", "Ga", "Ga", "Ga", "Ga", "Ga", "Sb", "Sb", "Ga", "Sb", "Sb", "Sb", "Sb", "Ga", "Sb", "Sb", "Ga", "Ga", "Ga", "Ba", "Ba", "Ba", "Ba", "Ba", "Ba", "Ba", "Sb", "Sb", "Sb", "Ga", "Sb", "Sb", "Ba", "Ba", "Ba", "Ba", "Ba", "Ba", "Ba", "Ba", "Ba", "Ba", "Ba", "Ba", "Ba", "Ba", "Ba", "Ba", "Ba", "Ba"], "cartesian_positions_angstrom": [[2.353, 10.787, -16.284], [7.504, 2.192, -15.991], [0.614, 6.56, -14.396], [4.879, 5.692, -15.352], [4.878, 2.958, -15.406], [6.213, 9.814, -15.341], [6.718, 7.453, -14.005], [-0.014, 11.741, -13.98], [3.498, 8.581, -13.553], [4.391, 12.522, -13.296], [7.152, 4.048, -12.916], [2.779, 4.575, -12.588], [0.011, 7.796, -10.962], [1.47, 1.538, -11.762], [7.264, 1.058, -11.417], [1.926, 10.915, -11.397], [5.896, 9.147, -10.149], [3.166, 8.712, -10.126], [4.576, 4.492, -9.805], [8.088, 11.1, -10.051], [0.122, 4.599, -9.764], [4.228, 11.298, -9.913], [6.706, 2.854, -9.704], [2.275, 3.009, -9.603], [4.411, 6.073, -7.629], [6.49, 7.754, -7.702], [0.026, 6.175, -7.603], [2.261, 7.709, -7.674], [8.563, 12.19, -7.619], [2.067, 1.478, -7.51], [6.475, 1.512, -7.48], [4.27, 0.068, -7.498], [0.0, 10.731, -5.42], [0.0, 4.599, -5.42], [4.336, 10.731, -5.42], [4.336, 4.599, -5.42], [2.168, 3.066, -5.42], [2.168, 9.198, -5.42], [6.504, 3.066, -5.42], [6.504, 9.198, -5.42], [2.168, 1.533, -3.252], [2.168, 7.665, -3.252], [6.504, 1.533, -3.252], [6.504, 7.665, -3.252], [4.336, 6.132, -3.252], [4.336, 0.0, -3.252], [0.0, 6.132, -3.252], [0.0, 0.0, -3.252], [4.336, 4.599, -1.084], [4.336, 10.731, -1.084], [0.0, 4.599, -1.084], [0.0, 10.731, -1.084], [6.504, 9.198, -1.084], [6.504, 3.066, -1.084], [2.168, 9.198, -1.084], [2.168, 3.066, -1.084], [6.504, 7.665, 1.084], [6.504, 1.533, 1.084], [2.168, 7.665, 1.084], [2.168, 1.533, 1.084], [0.0, 0.0, 1.084], [0.0, 6.132, 1.084], [4.336, 0.0, 1.084], [4.336, 6.132, 1.084], [0.0, 10.731, 3.252], [0.0, 4.599, 3.252], [4.336, 10.731, 3.252], [4.336, 4.599, 3.252], [2.168, 3.066, 3.252], [2.168, 9.198, 3.252], [6.504, 3.066, 3.252], [6.504, 9.198, 3.252], [2.168, 1.533, 5.42], [2.168, 7.665, 5.42], [6.504, 1.533, 5.42], [6.504, 7.665, 5.42], [4.336, 6.132, 5.42], [4.336, 0.0, 5.42], [0.0, 6.132, 5.42], [0.0, 0.0, 5.42], [2.201, 3.103, 7.521], [6.507, 9.218, 7.56], [6.474, 3.086, 7.554], [4.338, 4.656, 7.587], [4.356, 10.727, 7.639], [2.148, 9.19, 7.636], [8.66, 10.86, 7.643], [8.646, 4.609, 7.63], [2.505, 1.406, 9.54], [6.269, 7.671, 9.807], [0.048, 0.47, 9.861], [6.39, 1.789, 9.848], [2.093, 7.517, 9.827], [8.357, 5.974, 9.944], [4.248, 5.918, 9.963], [4.602, 11.894, 10.059], [8.628, 9.743, 10.715], [1.888, 4.124, 11.321], [6.016, 4.448, 12.303], [4.26, 8.785, 12.418], [2.524, 0.394, 12.716], [6.818, 0.307, 12.86], [-0.055, 6.967, 13.127], [8.602, 3.032, 14.201], [0.631, 10.198, 14.077], [3.884, 2.95, 14.473], [2.051, 4.9, 14.71], [5.795, 6.838, 15.13], [4.581, 11.259, 15.497], [8.232, 5.16, 16.976], [4.054, 4.857, 17.322], [2.814, 8.438, 16.158], [1.752, 0.9, 16.298], [7.212, 9.529, 16.586], [6.26, 1.73, 16.492], [1.801, 7.628, 20.69], [6.084, 7.288, 20.293], [4.171, 11.413, 19.199], [1.602, 3.163, 20.774], [8.531, 11.417, 20.737], [5.97, 2.852, 20.803], [0.745, 9.203, 25.557], [5.338, 9.738, 23.894], [3.114, 1.103, 24.409], [3.964, 5.351, 24.59], [-1.08, 1.392, 24.927], [8.069, 5.544, 23.742]]}}], "notes_on_the_results": {"notes": ["in cells 1 and 2 the two interfaces together are rich in the semiconductor's anions, as the search could choose among a face's endings and add atoms; a real contact with fewer to draw on could have another barrier", "at electron barriers under 0.20 eV the Fermi level is inside r²SCAN's own conduction band, whose electrons may hold the barrier up", "at hole barriers under −0.07 eV the Fermi level is inside r²SCAN's own valence band, whose holes may hold the barrier up", "in all of its cells the two crystals have mixed, so the interface isn't abrupt: the barrier there is that of the mixed layer found, and not of the contact's own crystal and face, and the interface energy includes the heat of that reaction, as far as this thin cell and short search let it go", "the search could add or remove atoms at the chemical potentials given, as if from a reservoir, and the interface energy includes what that gained; had the two crystals been their only source, with pure elements left over, the same cells would give −2.21 J/m², or less if those elements reacted in turn", "the calculated gap is 0.2 to 0.4 eV narrower than the measured one"]}, "run_times": ["structure search with the learned potential PET-MAD, 2 runs (93 to 127 atoms): 679 to 770 s each on 16 vCPUs (AMD EPYC).", "r²SCAN relaxation in our DFT code, 2 runs (93 to 127 atoms): 127 to 290 s each on 16 vCPUs (Intel Xeon).", "r²SCAN single point in our DFT code (93 atoms): 586 s on 16 vCPUs (AMD EPYC).", "r²SCAN single point in our DFT code (127 atoms): 83 s on 60 vCPUs (AMD EPYC)."]}